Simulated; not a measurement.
{"formula": "SiC", "space_group": "P3m1", "property": "Seebeck coefficient against doping and temperature", "of": {"carriers": "electrons"}, "method": {"name": "Boltzmann equation at a constant relaxation time, on HSE06's bands with spin–orbit coupling, as our own script fitted them to its levels and r²SCAN's", "program": "Our DFT code and BoltzTraP2 26.3.1", "known_error": "In our only tests with gaps over 1 eV in r²SCAN, on three oxides and TiCoSb, whose gaps reach 2.2 eV, it fell short of all 14 measured coefficients, typically by a third. Our checks add no k-points between the lines that a note describes, so a value can occasionally be off by several times what they show, above all where many bands cross near an edge, as in a supercell."}, "notes": ["Each mass is that of one parabolic band with as many electrons and the same conductivity or Seebeck coefficient.", "While one sign of carrier conducts, the coefficient depends on how the relaxation time changes with energy, and not on its length. The second set of values has scattering in proportion to the density of states, which in doped crystals missed measurements by more, nearly always falling short, and sometimes had the wrong sign.", "The highest power factor is sought among the dopings of 10¹⁷ to 10²¹ per cm³ that give the coefficient the carriers' own sign, and leave the Fermi level within 0.5 eV of the gap.", "Doping only moves the Fermi level in the static crystal's bands, which is crude at 10²¹ per cm³. Phonon drag and polarons are left out, and whether the crystal can be so doped or so heated isn't calculated.", "The remaining notes are on the crystal's structure and ground state.", "The gap in r²SCAN is typically 20 to 30% too narrow, by our tests."], "caution": "Some of these results are doubtful; see the notes after them.", "structure": {"cell": {"a": 3.078, "c": 25.182}, "sites": [["Si", "1a", 0, 0, 0], ["Si", "1a", 0, 0, 0.2001], ["Si", "1a", 0, 0, 0.4001], ["Si", "1a", 0, 0, 0.6002], ["Si", "1b", "1/3", "2/3", 0.1001], ["Si", "1b", "1/3", "2/3", 0.5002], ["Si", "1b", "1/3", "2/3", 0.8001], ["Si", "1c", "2/3", "1/3", 0.3001], ["Si", "1c", "2/3", "1/3", 0.7], ["Si", "1c", "2/3", "1/3", 0.9001], ["C", "1a", 0, 0, 0.075], ["C", "1a", 0, 0, 0.275], ["C", "1a", 0, 0, 0.4751], ["C", "1a", 0, 0, 0.6752], ["C", "1b", "1/3", "2/3", 0.1753], ["C", "1b", "1/3", "2/3", 0.5754], ["C", "1b", "1/3", "2/3", 0.8753], ["C", "1c", "2/3", "1/3", 0.3753], ["C", "1c", "2/3", "1/3", 0.775], ["C", "1c", "2/3", "1/3", 0.9751]], "relaxed_in": "r²SCAN", "starting_structure": "a measured one from the Crystallography Open Database"}, "values": {"net_doping_per_cm3": [1e+18, 1e+19, 1e+20, 1e+21], "seebeck_coefficient_microvolt_per_K": {"300 K": [-504, -308, -127, -26], "600 K": [-592, -394, -204, -55], "900 K": [-642, -444, -250, -84]}, "seebeck_coefficient_with_scattering_by_density_of_states_microvolt_per_K": {"300 K": [-473, -277, -95, -23], "600 K": [-552, -354, -166, -40], "900 K": [-603, -405, -213, -55]}, "seebeck_coefficient_by_axis_microvolt_per_K": {"a": {"300 K": [-507, -310, -128, -27], "600 K": [-594, -396, -206, -55], "900 K": [-644, -446, -252, -84]}, "c": {"300 K": [-458, -262, -107, -9], "600 K": [-552, -355, -170, -23], "900 K": [-597, -399, -206, null]}}, "conductivity_over_relaxation_time_1e18_per_ohm_m_s": {"300 K": [0.058, 0.58, 5.6, 52], "600 K": [0.056, 0.56, 5.5, 51], "900 K": [0.055, 0.55, 5.4, 51]}, "conductivity_over_relaxation_time_by_axis_1e18_per_ohm_m_s": {"a": {"300 K": [0.082, 0.82, 8.1, 76], "600 K": [0.08, 0.8, 8.0, 76], "900 K": [0.079, 0.79, 7.9, 75]}, "c": {"300 K": [0.01, 0.099, 0.68, 2.8], "600 K": [0.0071, 0.07, 0.62, 2.8], "900 K": [0.0057, 0.057, 0.52, 2.8]}}, "fermi_level_above_the_conduction_band_bottom_eV": {"300 K": [-0.09, -0.03, 0.06, 0.33], "600 K": [-0.23, -0.11, 0.03, 0.32], "900 K": [-0.39, -0.21, -0.02, 0.31]}, "conductivity_mass_in_electron_masses": {"300 K": [0.49, 0.49, 0.5, 0.54], "600 K": [0.5, 0.5, 0.51, 0.55], "900 K": [0.52, 0.52, 0.52, 0.56]}, "seebeck_mass_in_electron_masses": {"300 K": [1.1, 1.1, 1.1, 0.88], "600 K": [1.1, 1.1, 1.1, 0.92], "900 K": [1.1, 1.1, 1.1, 0.98]}, "highest_power_factor_over_relaxation_time_1e10_W_per_m_K2_s": {"300 K": 9.1, "600 K": 26, "900 K": 43}, "doping_at_that_power_factor_per_cm3": {"300 K": 9e+19, "600 K": 3e+20, "900 K": 4e+20}, "seebeck_coefficient_at_that_power_factor_microvolt_per_K": {"300 K": -138, "600 K": -138, "900 K": -151}, "gap_of_these_bands_eV": 2.89}, "ground_state": {"method": "r²SCAN", "program": "our DFT code", "energy_above_hull_meV_per_atom": 0, "magnetic_order": "none"}, "notes_on_the_results": {"notes": ["The bands are r²SCAN's, corrected by a fit to HSE06's own levels at 37 k-points. Near the edges the fit misses a point that is left out of it by about 1 meV, on average.", "The bands have a gap of 2.89 eV, against a gap of 2.37 eV in r²SCAN with spin–orbit coupling.", "The sums count the calculated bands' states within 1.2 eV of the band edges, with BoltzTraP2's limit on the Fermi function's argument (fd._FD_XMAX) set to 60. For the second set, our script finds the mean squared velocity at each energy in bins of 0.005 meV, on up to eight randomly shifted k-meshes.", "BoltzTraP2 interpolated the bands from 662 k-points that symmetry leaves distinct, and misses further points near the edges by about 4 meV. The crystal's lattice planes lie up to 25.2 Å apart, so each k-point near a band edge was put on a line of 16 across the zone, at right angles to those planes. As a check, the sums were repeated with lines of half as many, and with a Fourier series that is smoother from one line to the next, each time with other random shifts. That changes the given tables of Seebeck coefficients and conductivities by 2% or less, with a coefficient's size taken as at least 86 μV/K and at most 500. Any that it changes by over 5%, or doesn't give, is null, as is an axis's coefficient wherever its conductivity is. So is any mass or power factor that rests on one, or itself changes by over 10%, or whose best doping isn't settled.", "The values without an axis are for grains of all orientations side by side. It can conduct under 5% as well along c as it does at best, so the coefficient there is of little use.", "The remaining notes are on the crystal's structure and ground state.", "Another structure of this formula is level with the crystal within the error of its estimate. The estimate rests on a stored DFT result in VASP's r²SCAN, shifted by a fit to the scale of our DFT code's r²SCAN. Only the shift depends on a structure that a learned potential relaxed."]}, "run_times": {"this_property": ["Our DFT code, r²SCAN+SOC single point with band energies, 9 runs (20 atoms, 64 k-points): from 11 s (bands at 6 k-points) to 5.0 min (bands at 136 k-points) on 16 vCPUs, summing to 12 min.", "Gaussian-process model of a hybrid's correction to the bands, 3 runs: 1 to 2 s each on 4 vCPUs (AMD EPYC), summing to 4 s.", "Our DFT code, HSE06+SOC single point with band energies, 2 runs (20 atoms, 36 k-points, light settings): 5.2 min (bands at 18 k-points) and 5.4 min (bands at 12 k-points) on 16 vCPUs (AMD EPYC).", "BoltzTraP2, band interpolation and Boltzmann transport, 3 runs (20 atoms, 50 bands): from 69 s (342 irreducible k-points) to 3.6 min (662 irreducible k-points) on 4 vCPUs (AMD EPYC), summing to 7.7 min.", "Together these used 6.5 vCPU-hours."]}}